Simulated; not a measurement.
{"formula": "Ag2CdSnSe2S2", "space_group": "Fmm2", "property": "point defect", "of": {"defect": "In on Cd's site"}, "method": {"name": "DD-RSH-CAM supercell at one k-point, with the atoms held where r²SCAN+rVV10 left them after a search in PBEsol, and corrected for its size", "program": "VASP 6.6.1, with our DFT code for the band gap and the permittivities, and pydefect 0.10.1 for the correction", "known_error": "Seventeen donors' levels were 0.19 eV from measured ones on average, but the six deeper than 0.1 eV were 0.4 off and the worst 1.7."}, "notes": ["Those differ slightly, which adds to the error of any difference between the runs, and can by itself fail a check.", "Charges from +1 to −1 were calculated, in a supercell of 48 atoms whose images lie 11.1 Å apart. There, at one mean-value k-point, away from Γ, VASP relaxed eleven defect structures with PBEsol, and then, with r²SCAN+rVV10, the best at each charge that the defect held. A relaxation stops, often at its first step in the second functional, once it is predicted to gain under 4 meV more in the first or 8 meV in the second, and that gain is counted. One that runs out of steps may have up to 50 meV left. The size correction (after Kumagai and Oba) uses a static permittivity of 9.5 to 10.8 by axis, from our DFT code's perturbation theory with r²SCAN. That functional gives this crystal a direct gap of only 0.35 eV, so the permittivity is a rough one, from a coarse k-mesh that avoids the points of high symmetry.", "VASP then ran DD-RSH-CAM on three of the defect's structures and on the perfect cell, with the atoms held. Those are the states that were stable in r²SCAN or might become so, and the hybrid hasn't tested any other charge. The valence-band top is the perfect cell's highest level, moved by r²SCAN's step from its k-point to the true top, and the gap of 1.2 eV is DD-RSH-CAM's by our DFT code. These values leave out spin–orbit coupling, which hardly changes the ground state's gap. DD-RSH-CAM's share of exact exchange falls from 100% at short range to 12% at long range, which is the inverse of the crystal's electronic permittivity, and is half way between at 0.4 Å.", "Only the nearest neighbours are listed, so longer bonds may be left out.", "A shallow level's depth isn't the hybrid's own, since the model takes its mass and permittivity from the study in r²SCAN.", "The remaining notes are on the crystal's structure and ground state.", "r²SCAN+rVV10 puts Cu's and Ag's filled d levels too high, so such a compound's gap is typically 0.6 to 1.1 eV too narrow, and can close."], "structure": {"cell": {"a": 8.147, "b": 8.372, "c": 12.096}, "sites": [["Ag", "8b", 0.25, 0.25, 0], ["Cd", "4a", 0, 0, 0.2307], ["Sn", "4a", 0, 0, 0.7364], ["Se", "8c", 0, 0.2445, 0.8604], ["S", "8d", 0.2376, 0, 0.6143]], "relaxed_in": "r²SCAN+rVV10", "starting_structure": "a calculated one from the Open Quantum Materials Database"}, "values": {"host_band_gap_eV": 1.21, "stable_charges": [1, 0], "transition_levels": [{"charges": "+1/0", "above_valence_band_eV": 1.2, "below_conduction_band_eV": 0.01, "kind": "shallow donor"}]}, "ground_state": {"method": "r²SCAN+rVV10", "program": "our DFT code", "energy_above_hull_meV_per_atom": 24, "magnetic_order": "none"}, "notes_on_the_results": {"notes": ["As the Fermi level rises through the gap, the defect's charge goes from +1 to 0. (+1/0) is shallow: no deeper state of its electron was found, and a hydrogen-like model with a calculated band mass of 0.11 free-electron masses binds it by roughly 0.015 eV. No negative state was found to be stable in the gap.", "Counting from the valence-band top, the study from r²SCAN+rVV10's energies, in HSE06's gap of 0.9 eV, has (+1/0) shallow, about 0.015 eV from the conduction-band bottom by a hydrogen-like model.", "At a charge of +1, it has 2 S at 2.51 Å and 2 Se at 2.60 Å, where Cd had 2 S at 2.56 Å and 2 Se at 2.65 Å.", "At a charge of −1 the extra electrons spread widely from each of the search's usual starting structures that settled in PBEsol, whose conduction band lies too low. So four distorted starting structures were relaxed again at a k-point where that band lies 0.21 eV higher. The lowest structure that kept those electrons localised was relaxed in r²SCAN+rVV10 at the usual k-point, and kept them there too."]}, "run_times": {"this_property": ["Our DFT code, r²SCAN DFPT permittivity and Born charges with their ground state (8 atoms, 180 k-points, further k-points of its own for the field's response): 62 s on 16 vCPUs (AMD EPYC).", "Our DFT code, RPA@r²SCAN dielectric matrix at one q-point with its ground state (8 atoms, 4 k-points, 860 empty bands, 150 eV screening cutoff): 32 s on 16 vCPUs (AMD EPYC).", "Our DFT code, DD-RSH-CAM single point (8 atoms, 75 k-points): 71 s on 16 vCPUs (AMD EPYC).", "Our DFT code, DD-RSH-CAM's screened stand-in single point with band energies (8 atoms, 75 k-points, bands at 1 k-point): 90 s on 16 vCPUs (AMD EPYC).", "Our DFT code, r²SCAN single point, 2 runs (8 atoms): 11 s (45 k-points) and 28 s (180 k-points) on 4 vCPUs (AMD EPYC).", "Our DFT code, r²SCAN single point with band energies, 3 runs (8 atoms, 128 k-points): from 12 s (bands at 4 k-points) to 45 s (bands at 110 k-points) on 4 vCPUs (AMD EPYC), summing to 77 s.", "Our DFT code, HSE06 single point with band energies (8 atoms, 75 k-points, bands at 1 k-point): 93 s on 16 vCPUs (AMD EPYC).", "Our DFT code, HSE06 single point (8 atoms, 75 k-points): 62 s on 16 vCPUs (AMD EPYC).", "Our DFT code, r²SCAN single point with band energies (8 atoms, 5×5×5 k-mesh, bands at 4 k-points): 15 s on 4 vCPUs (AMD EPYC).", "Our DFT code, r²SCAN DFPT permittivity and Born charges with their ground state (8 atoms, 45 k-points): 8.3 min on 4 vCPUs (AMD EPYC).", "Our DFT code, r²SCAN DFPT Γ-point phonons with their ground state (8 atoms, 45 k-points): 12 min on 16 vCPUs (AMD EPYC).", "pydefect, finite-size charge corrections, 13 runs: 2 s each on 4 vCPUs (AMD EPYC), summing to 26 s.", "Its runs, timed or not, include those on the perfect crystal, and the semilocal search for the defect's structures."]}}